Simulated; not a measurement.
{"formula": "BaRuIrP2", "space_group": "I-4m2", "property": "Mössbauer parameters", "of": {"nucleus": "99Ru"}, "method": {"name": "r²SCAN", "program": "dft", "known_error": "In our tests its isomer shifts missed 11 measured ones by 0.06 mm/s on average, of a range of 1.9."}, "notes": ["The parameters are for atoms at rest. Velocities are for the γ ray of 89.4 keV. The coupling is eQVzz, for the excited level's tabulated quadrupole moment Q of +231 mb (Stone, IAEA, INDC(NDS)-0833, 2021).", "The isomer shift is against Ru metal, from the density at the nucleus by a straight line that is fitted to the measured shifts of 11 sites. Four of those are complex ions, which we calculated in salts of our own choice. We haven't compared this nucleus's calculated couplings with measured ones.", "Spin–orbit coupling is left out, which can move the gradients at and beside Ir. In our tests it moved some heavy elements' by next to nothing, and Bi's in Bi₂Se₃ by over half."], "structure": {"cell": {"a": 3.996, "c": 12.544}, "sites": [["Ba", "2a", 0, 0, 0], ["Ru", "2c", 0, 0.5, 0.25], ["Ir", "2d", 0, 0.5, 0.75], ["P", "4e", 0, 0, 0.3457]], "relaxed_in": "r²SCAN", "starting_structure": "a calculated one from the Open Quantum Materials Database"}, "values": {"sites": {"Ru": {"isomer_shift_mm_per_s": -0.44, "quadrupole_coupling_mm_per_s": 0.11, "Vzz_1e21_V_per_m2": 1.42, "asymmetry": 0, "Vzz_axis": "along c"}}}, "ground_state": {"method": "r²SCAN", "program": "dft", "energy_above_hull_meV_per_atom": 0, "magnetic_order": "none"}, "notes_on_the_results": {"notes": ["By Löwdin's projections, Ru's d orbitals hold 7.49 electrons, and dxy + dx²−y² − (dxz + dyz)/2 − dz² is −0.30, with z along the axis of Vzz. These counts move charge from anions to cations, so they compare only between sites with like neighbours, and to about 0.03 electron. A positive imbalance makes Vzz more positive, but uneven p orbitals, which aren't counted, often outweigh it."]}, "run_times": {"this_property": ["r²SCAN single point with electric field gradients, 2 runs (5 atoms): 20 s (1,944 k-points) and 32 s (3,969 k-points) on 4 vCPUs (AMD EPYC).", "r²SCAN single point (5 atoms, 972 k-points): 15 s on 4 vCPUs (AMD EPYC).", "Together these used 4.5 vCPU-minutes."]}}